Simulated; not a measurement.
{"formula": "NbV2Mo6", "space_group": "P-1", "property": "Bader charges", "method": {"name": "r²SCAN, with Bader's analysis of the density", "program": "our DFT code", "known_error": "In our tests on over 100 crystals, our DFT code's and VASP's mean charges of an element differed by 0.01 e in the median, and by about 0.3 e at most, in perchlorates, where our DFT code's match a calculation with all the electrons."}, "notes": ["A Bader charge is not an oxidation state: in a salt it's usually smaller, and in an alloy it also counts how the atoms share the space.", "Our own script averages the atoms' charges, and gives any maximum of the density on a bond between two like atoms of a non-metal or metalloid to those atoms.", "Electrons between the atoms, as in an electride, count as an atom's unless the density has a maximum there."], "structure": {"cell": {"a": 2.731, "b": 6.77, "c": 7.673, "alpha": 100.85, "beta": 90.44, "gamma": 97.64}, "sites": [["Nb", "1a", 0, 0, 0], ["V", "2i", 0.3342, -0.0002, 0.66], ["Mo", "2i", 0.11, 0.3276, 0.5541], ["Mo", "2i", 0.222, 0.667, 0.1147], ["Mo", "2i", 0.4436, 0.3344, 0.2265]], "relaxed_in": "r²SCAN", "starting_structure": "a calculated one from the Alexandria database"}, "values": {"mean_charges_e": {"Nb": 0.36, "V": 0.54, "Mo": -0.24}, "mean_basin_volumes_Å3": {"Nb": 15.3, "V": 11.8, "Mo": 16.5}}, "ground_state": {"method": "r²SCAN", "program": "our DFT code", "energy_above_hull_meV_per_atom": 54, "magnetic_order": "none"}, "run_times": {"this_property": ["Our DFT code, r²SCAN single point with Bader charges (9 atoms, 720 k-points): 27 s on 16 vCPUs (AMD EPYC)."]}}